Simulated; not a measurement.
{"formula": "Ti3O", "space_group": "P-31c", "property": "optical response and colour of a metal", "method": {"name": "r²SCAN", "program": "dft", "known_error": "In our tests on 21 metals, its reflectance near 633 nm missed the measured one by 4 percentage points in the median, but by 19 to 28 in copper, TiN and AuAl₂, and in an earlier test by 38 in VN."}, "notes": ["The spectrum is that of independent particles, without local fields or spin–orbit coupling. The free electrons' damping isn't calculated, but taken as 0.1 eV. The transitions between bands are smeared by 0.1 eV, and their lifetimes, which would smooth peaks and dips, are left out.", "A reflectance is a flat surface's at normal incidence, and the colour is that of its mirror reflection in daylight. They and ε are means over polarisations. The film is free-standing and has that mean ε, and the sunlight is AM1.5G. The sphere is far smaller than the wavelength, and a value for a range is a mean over photon energy.", "The lowest plasmon is taken as the first energy at which ε₁ rises through zero with an ε₂ under 2, or under 5 if that zero is sharp. The strongest peak of energy loss can lie far higher. Over 8 eV ε₁ often grazes zero, so the plasmon can be many eV wide, and another zero could have counted. Its energy hasn't been tested against measurement.", "The remaining notes are on the crystal's structure and ground state.", "A real form can lie above another if it is made at high pressure or temperature. DFT can also misrank two forms, as r²SCAN puts rutile above anatase, and hcp Co above bcc."], "caution": "The crystal's structure or ground state is in some doubt; see the notes after the results.", "structure": {"cell": {"a": 5.133, "c": 9.468}, "sites": [["Ti", "12i", -0.0067, 0.3272, 0.6174], ["O", "2a", 0, 0, 0.25], ["O", "2c", "1/3", "2/3", 0.25]], "relaxed_in": "r²SCAN", "starting_structure": "a measured one from the Crystallography Open Database"}, "values": {"unscreened_plasma_energy_of_free_electrons_eV": 1.49, "least_unscreened_plasma_energy_over_polarisations_eV": 1.16, "polarisation_of_plasmon_and_onset": "along c", "lowest_plasmon_eV": 9.67, "interband_onset_eV": null, "reflectance_percent": {"450 nm": 54, "550 nm": 54, "633 nm": 56, "650 nm": 57}, "permittivity_at_633_nm": {"ε1": 1.7, "ε2": 25}, "interband_ε2": {"0.5 eV": 32, "0.75 eV": 44, "1 eV": 40, "1.25 eV": 35, "1.5 eV": 28, "2 eV": 24, "3 eV": 15, "5 eV": 6.8}, "colour_CIELAB": {"L*": 78, "a*": 2, "b*": 1, "C*": 2}, "sunlight_absorbed_by_an_opaque_piece_percent": 43, "daylight_through_a_10_nm_film_percent": 21, "width_of_hyperbolic_range_eV": 0.0, "absorption_of_a_small_sphere_in_water_um2_per_um3": {"400 to 700 nm": 13, "700 to 1350 nm": 3.9}, "mean_interband_ε2_from_800_to_2500_nm": 37}, "ground_state": {"method": "r²SCAN", "program": "dft", "energy_above_hull_meV_per_atom": 6, "magnetic_order": "none"}, "notes_on_the_results": {"notes": ["The free electrons' plasma energy is 1.49 eV (1.2 across c and 2.0 along c). The plasmon is given for light polarised along c, where the crystal conducts best. That polarisation's ε₁ first rises through zero at 0.18 eV, but with an ε₂ of 95 that is too damped to count as a plasmon. The lowest zero that is sharp, or has little loss, is the plasmon at 9.67 eV.", "Up to 8 eV, the mean ε₂ of the transitions between bands has a local peak of 44 at 0.8 eV. For light polarised along c, the ε₂ of the transitions between bands is already over 1 at 0.3 eV, the lowest energy that is looked at, so no onset is given. A clear window, in which it stays under 1 just above the plasmon, is looked for only where the plasmon lies under 5 eV.", "At 633 nm, by axis, ε is 3.3 + 26i across c and −1.5 + 24i along c.", "The absorption of a small sphere of it in water has no strong, clear peak between 0.5 and 5 eV, but rises to 75 μm² per μm³ by 5 eV. The sphere's plasmon needs ε₁ near −3.5 and a small ε₂.", "From 1.87 eV to 2.65 eV, ε₁ is negative for one polarisation and positive for another, and that is the widest of several such stretches. But to count as hyperbolic it has to be larger in size than ε₂ in both, and no such range is 0.05 eV wide. Within that stretch it comes nearest at 2.04 eV, where ε is 2.7 + 24i across c and −2.0 + 22i along c.", "The remaining notes are on the crystal's structure and ground state.", "The crystal lies 6 meV per atom above another structure of this formula, one from our own calculations in space group Cmmm."]}, "run_times": {"this_property": ["r²SCAN single point with independent-particle optics (16 atoms, 405 k-points, 128 empty bands): 39 min on 16 vCPUs (AMD EPYC)."]}}